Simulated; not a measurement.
{"pair": "Al–Ar", "atomic_numbers": [13, 18], "series": ["Short-range repulsion between Al and another atom", "Short-range repulsion between Ar and another atom"], "about": "The energy of two neutral atoms as they're pushed together, over that of the separate atoms in the same method. It sets how an ion scatters and slows in plasma etching, sputtering and implantation. Each value is that of the lowest electronic state found with the nuclei at rest. A real collision can be too fast to stay in that state, and can eject electrons, and in a solid the neighbours change the last few eV.", "method": "All-electron calculations in PySCF, spin-unrestricted, with scalar relativity (spin-free X2C), Gaussian nuclei, density fitting and no spin–orbit coupling. The basis is Dyall's uncontracted all-electron triple-zeta one, to which we added even-tempered diffuse functions, and d and f functions in its gaps. It has no counterpoise correction. Of the functionals, r²SCAN is the main one, and only ωB97M-V has a term for dispersion.", "search": "At each distance r²SCAN searched the spins and the numbers of filled σ, π, δ and φ orbitals, in the like double-zeta basis, with real orbitals and the symmetry C2v. It moved one electron at a time, tried the neighbouring distances' configurations and orbitals, and tried opposite spins on the two atoms. The other methods ranked up to twelve of its configurations within 2 eV of its lowest, in that basis. Its own lowest few and each of theirs were then run in the triple-zeta basis, where each method gives its lowest. They all start from r²SCAN's orbitals, so they can miss a state that it puts higher or lacks, as where Hartree–Fock would part the two spins further, or slide into another of the same symmetry. No solution's stability was tested, so one may be a saddle point, and too high. For each free atom, up to eight within 2 eV were run in every method. A d-block atom was also run from every high-spin filling of its s and d orbitals, and of their hybrids. Under about 100 eV, Hartree–Fock then made a like search of its own for the pair, and gives the lower of its two results. MP2 and CCSD(T) weren't run on that search's states.", "correlated_methods": "CCSD(T) is unrestricted MP2 in the triple-zeta basis, plus the difference between CCSD(T) and MP2 in the double-zeta one, without its highest empty orbitals. For the pair it's the lowest over the configurations that are lowest in r²SCAN, ωB97M-V or MP2. A run with an amplitude over 0.6 has broken down, and isn't counted, for the pair or for an atom. CCSD(T) also needs the same Hartree–Fock determinant in both bases. So under 100 eV it isn't given where a jump in the difference between their MP2 correlation energies suggests otherwise, as at about 0.2% of points. MP2 and CCSD(T) correlate all 31 electrons.", "formulas": "ZBL, Kr–C and Molière aren't calculations of this pair. They're the general screened Coulomb formulas that simulators of sputtering and implantation use, with the last two on Firsov's screening length, as in SDTrimSP's manual (Mutzke et al., report IPP 2019-02).", "numerical_checks": "A sample of 89 pairs was searched again, about twice as widely. Atoms with open d shells are the hardest to search, and there is one such atom in 39 of those pairs, and two in 14. Of the sample's 1845 distances, the second search was over 0.05 eV lower at 5 (at worst by 0.08 eV, for Mg–La at 2.2 Å, or 4% of its energy of 2.11 eV), and the first at 4 (at worst by 0.12 eV, for Br–Zr at 2 Å, or 7.1% of its energy of -1.67 eV). At 24 test geometries of 12 pairs, a much finer grid, exact integrals on the same density, and dropping fewer nearly dependent functions each moved r²SCAN's repulsion by at most 0.004 eV, and at most 0.7%.", "lab_check": "This sort of pair hasn't been checked against measurements, which we have only for pairs of noble gases. Pairs of noble gases missed our check against 26 curves of 14 pairs, which were fitted to the scattering of fast beams between 1954 and 1974, and mostly come from one review (Leonas, Sov. Phys. Usp. 15, 266 (1973)). At the middles of those curves, from 0.4 to 78 eV, r²SCAN's closest approach is off by a mean 5.4% (the mark was 5%, the signed mean is +3.7% and the worst 13%), CCSD(T)'s by 5.4% and the ZBL formula's by 9.7%. In its changes between pairs, of a mean 0.61 Å, r²SCAN is off by 21% (the mark was a third), with the right sign in 219 of the 222 over 0.1 Å.", "doubts": ["Some of these results are doubtful; see the notes after them."], "free_atoms_in_r²SCAN": {"Al": {"spin": 1, "highest_filled_level_eV": -3.33}, "Ar": {"spin": 0, "highest_filled_level_eV": -10.71}}, "energies_eV": [{"distance_Å": 0.125, "r²SCAN": 11706.8, "LDA": 11690.7, "PBE0": 11705.9, "ωB97M-V": 11710.2, "Hartree–Fock": 11721.1, "MP2": 11709.7, "CCSD(T)": 11711.7, "ZBL": 11225.7, "Kr–C": 11567.2, "Molière": 11069.4}, {"distance_Å": 0.15, "r²SCAN": 8557.4, "LDA": 8542.3, "PBE0": 8556.4, "ωB97M-V": 8560.6, "Hartree–Fock": 8570.4, "MP2": 8560.4, "CCSD(T)": 8562.0, "ZBL": 8163.2, "Kr–C": 8442.2, "Molière": 8090.9}, {"distance_Å": 0.2, "r²SCAN": 4955.9, "LDA": 4943.1, "PBE0": 4954.7, "ωB97M-V": 4958.2, "Hartree–Fock": 4965.5, "MP2": 4957.5, "CCSD(T)": 4958.6, "ZBL": 4742.0, "Kr–C": 4964.4, "Molière": 4781.4}, {"distance_Å": 0.25, "r²SCAN": 3116.3, "LDA": 3105.0, "PBE0": 3115.0, "ωB97M-V": 3117.9, "Hartree–Fock": 3124.1, "MP2": 3116.7, "CCSD(T)": 3117.8, "ZBL": 2988.8, "Kr–C": 3180.9, "Molière": 3098.1}, {"distance_Å": 0.3, "r²SCAN": 2107.6, "LDA": 2096.7, "PBE0": 2106.3, "ωB97M-V": 2108.8, "Hartree–Fock": 2116.0, "MP2": 2108.1, "CCSD(T)": 2109.2, "ZBL": 1989.4, "Kr–C": 2154.7, "Molière": 2138.0}, {"distance_Å": 0.35, "r²SCAN": 1519.7, "LDA": 1509.6, "PBE0": 1518.4, "ωB97M-V": 1520.6, "Hartree–Fock": 1526.9, "MP2": 1520.3, "CCSD(T)": 1521.3, "ZBL": 1378.4, "Kr–C": 1517.7, "Molière": 1544.1}, {"distance_Å": 0.4, "r²SCAN": 1133.3, "LDA": 1125.3, "PBE0": 1132.9, "ωB97M-V": 1134.4, "Hartree–Fock": 1141.7, "MP2": 1134.5, "CCSD(T)": 1135.0, "ZBL": 985.4, "Kr–C": 1100.6, "Molière": 1153.2}, {"distance_Å": 0.45, "r²SCAN": 826.5, "LDA": 820.2, "PBE0": 825.9, "ωB97M-V": 827.2, "Hartree–Fock": 831.6, "MP2": 826.9, "CCSD(T)": 827.4, "ZBL": 722.5, "Kr–C": 816.7, "Molière": 883.3}, {"distance_Å": 0.5, "r²SCAN": 611.1, "LDA": 606.0, "PBE0": 610.7, "ωB97M-V": 611.9, "Hartree–Fock": 615.3, "MP2": 611.3, "CCSD(T)": 611.7, "ZBL": 540.9, "Kr–C": 617.5, "Molière": 689.7}, {"distance_Å": 0.6, "r²SCAN": 356.1, "LDA": 352.3, "PBE0": 355.9, "ωB97M-V": 356.6, "Hartree–Fock": 359.1, "MP2": 356.1, "CCSD(T)": 356.2, "ZBL": 318.7, "Kr–C": 369.2, "Molière": 438.2}, {"distance_Å": 0.7, "r²SCAN": 224.7, "LDA": 221.6, "PBE0": 224.5, "ωB97M-V": 225.1, "Hartree–Fock": 227.4, "MP2": 224.9, "CCSD(T)": 224.8, "ZBL": 197.7, "Kr–C": 231.5, "Molière": 289.1}, {"distance_Å": 0.8, "r²SCAN": 151.5, "LDA": 148.8, "PBE0": 151.3, "ωB97M-V": 151.8, "Hartree–Fock": 154.0, "MP2": 151.8, "CCSD(T)": 151.7, "ZBL": 127.4, "Kr–C": 150.6, "Molière": 195.7}, {"distance_Å": 0.9, "r²SCAN": 106.8, "LDA": 104.6, "PBE0": 106.6, "ωB97M-V": 107.0, "Hartree–Fock": 108.6, "MP2": 106.9, "CCSD(T)": 106.8, "ZBL": 84.54, "Kr–C": 100.9, "Molière": 134.8}, {"distance_Å": 1.0, "r²SCAN": 75.35, "LDA": 73.45, "PBE0": 75.18, "ωB97M-V": 75.53, "Hartree–Fock": 77.09, "MP2": 75.47, "CCSD(T)": 75.43, "ZBL": 57.44, "Kr–C": 69.22, "Molière": 94.13}, {"distance_Å": 1.1, "r²SCAN": 52.17, "LDA": 50.49, "PBE0": 52.01, "ωB97M-V": 52.33, "Hartree–Fock": 53.77, "MP2": 52.21, "CCSD(T)": 52.24, "ZBL": 39.8, "Kr–C": 48.39, "Molière": 66.42}, {"distance_Å": 1.2, "r²SCAN": 35.45, "LDA": 34.04, "PBE0": 35.34, "ωB97M-V": 35.62, "Hartree–Fock": 36.86, "MP2": 35.47, "CCSD(T)": 35.53, "ZBL": 28.04, "Kr–C": 34.34, "Molière": 47.27}, {"distance_Å": 1.3, "r²SCAN": 23.9, "LDA": 22.75, "PBE0": 23.85, "ωB97M-V": 24.08, "Hartree–Fock": 25.13, "MP2": 23.94, "CCSD(T)": 24.0, "ZBL": 20.04, "Kr–C": 24.67, "Molière": 33.88}, {"distance_Å": 1.4, "r²SCAN": 16.13, "LDA": 15.19, "PBE0": 16.12, "ωB97M-V": 16.32, "Hartree–Fock": 17.2, "MP2": 16.2, "CCSD(T)": 16.25, "ZBL": 14.52, "Kr–C": 17.9, "Molière": 24.43}, {"distance_Å": 1.5, "r²SCAN": 10.96, "LDA": 10.19, "PBE0": 10.98, "ωB97M-V": 11.15, "Hartree–Fock": 11.89, "MP2": 11.06, "CCSD(T)": 11.09, "ZBL": 10.65, "Kr–C": 13.1, "Molière": 17.71}, {"distance_Å": 1.6, "r²SCAN": 7.523, "LDA": 6.881, "PBE0": 7.562, "ωB97M-V": 7.714, "Hartree–Fock": 8.35, "MP2": 7.647, "CCSD(T)": 7.67, "ZBL": 7.897, "Kr–C": 9.65, "Molière": 12.89}, {"distance_Å": 1.8, "r²SCAN": 3.687, "LDA": 3.209, "PBE0": 3.735, "ωB97M-V": 3.857, "Hartree–Fock": 4.361, "MP2": 3.832, "CCSD(T)": 3.841, "ZBL": 4.479, "Kr–C": 5.322, "Molière": 6.91}, {"distance_Å": 2.0, "r²SCAN": 1.905, "LDA": 1.514, "PBE0": 1.941, "ωB97M-V": 2.036, "Hartree–Fock": 2.467, "MP2": 2.042, "CCSD(T)": 2.047, "ZBL": 2.634, "Kr–C": 2.983, "Molière": 3.75}, {"distance_Å": 2.2, "r²SCAN": 1.023, "LDA": 0.686, "PBE0": 1.039, "ωB97M-V": 1.107, "Hartree–Fock": 1.484, "MP2": 1.132, "CCSD(T)": 1.14, "ZBL": 1.599, "Kr–C": 1.693, "Molière": 2.056}, {"distance_Å": 2.4, "r²SCAN": 0.559, "LDA": 0.266, "PBE0": 0.557, "ωB97M-V": 0.6, "Hartree–Fock": 0.922, "MP2": 0.632, "CCSD(T)": 0.643, "ZBL": 0.996, "Kr–C": 0.97, "Molière": 1.137}, {"distance_Å": 2.6, "r²SCAN": 0.302, "LDA": 0.054, "PBE0": 0.291, "ωB97M-V": 0.312, "Hartree–Fock": 0.577, "MP2": 0.342, "CCSD(T)": 0.354, "ZBL": 0.634, "Kr–C": 0.56, "Molière": 0.633}, {"distance_Å": 2.8, "r²SCAN": 0.153, "LDA": -0.045, "PBE0": 0.143, "ωB97M-V": 0.15, "Hartree–Fock": 0.357, "MP2": 0.173, "CCSD(T)": 0.184, "ZBL": 0.411, "Kr–C": 0.325, "Molière": 0.354}, {"distance_Å": 3.0, "r²SCAN": 0.068, "LDA": -0.083, "PBE0": 0.063, "ωB97M-V": 0.06, "Hartree–Fock": 0.218, "MP2": 0.075, "CCSD(T)": 0.085, "ZBL": 0.27, "Kr–C": 0.19, "Molière": 0.199}, {"distance_Å": 3.25, "r²SCAN": 0.015, "LDA": -0.089, "PBE0": 0.015, "ωB97M-V": 0.006, "Hartree–Fock": 0.115, "MP2": 0.013, "CCSD(T)": 0.02, "ZBL": 0.163, "Kr–C": 0.098, "Molière": 0.098}], "closest_approach": {"about": "The turning point of a head-on collision with that energy in the centre-of-mass frame, by interpolating each method's energies.", "values": [{"energy_eV": 1, "distance_Å": {"r²SCAN": 2.207, "LDA": 2.107, "PBE0": 2.212, "ωB97M-V": 2.234, "Hartree–Fock": 2.366, "MP2": 2.243, "CCSD(T)": 2.246, "ZBL": 2.398, "Kr–C": 2.389, "Molière": 2.444}, "formulas'_errors_in_%_of_r²SCAN's_distance": {"ZBL": 8.6, "Kr–C": 8.2, "Molière": 10.7}, "of_the_methods_but_Hartree–Fock": {"spread_in_%_of_r²SCAN's_distance": 6.3, "against_ZBL": "all stop the atoms closer together"}}, {"energy_eV": 3, "distance_Å": {"r²SCAN": 1.861, "LDA": 1.818, "PBE0": 1.866, "ωB97M-V": 1.877, "Hartree–Fock": 1.928, "MP2": 1.876, "CCSD(T)": 1.876, "ZBL": 1.95, "Kr–C": 1.998, "Molière": 2.074}, "formulas'_errors_in_%_of_r²SCAN's_distance": {"ZBL": 4.8, "Kr–C": 7.4, "Molière": 11.4}, "of_the_methods_but_Hartree–Fock": {"spread_in_%_of_r²SCAN's_distance": 3.2, "against_ZBL": "all stop the atoms closer together"}}, {"energy_eV": 10, "distance_Å": {"r²SCAN": 1.524, "LDA": 1.505, "PBE0": 1.525, "ωB97M-V": 1.529, "Hartree–Fock": 1.548, "MP2": 1.527, "CCSD(T)": 1.528, "ZBL": 1.521, "Kr–C": 1.588, "Molière": 1.681}, "formulas'_errors_in_%_of_r²SCAN's_distance": {"ZBL": -0.2, "Kr–C": 4.2, "Molière": 10.3}, "of_the_methods_but_Hartree–Fock": {"spread_in_%_of_r²SCAN's_distance": 1.6, "against_ZBL": "they disagree on the sign"}}, {"energy_eV": 30, "distance_Å": {"r²SCAN": 1.243, "LDA": 1.232, "PBE0": 1.242, "ωB97M-V": 1.244, "Hartree–Fock": 1.254, "MP2": 1.243, "CCSD(T)": 1.243, "ZBL": 1.18, "Kr–C": 1.24, "Molière": 1.337}, "formulas'_errors_in_%_of_r²SCAN's_distance": {"ZBL": -5.0, "Kr–C": -0.2, "Molière": 7.6}, "of_the_methods_but_Hartree–Fock": {"spread_in_%_of_r²SCAN's_distance": 1.0, "against_ZBL": "all stop the atoms farther apart"}}, {"energy_eV": 100, "distance_Å": {"r²SCAN": 0.919, "LDA": 0.913, "PBE0": 0.918, "ωB97M-V": 0.92, "Hartree–Fock": 0.924, "MP2": 0.919, "CCSD(T)": 0.919, "ZBL": 0.858, "Kr–C": 0.902, "Molière": 0.983}, "formulas'_errors_in_%_of_r²SCAN's_distance": {"ZBL": -6.6, "Kr–C": -1.8, "Molière": 7.0}, "of_the_methods_but_Hartree–Fock": {"spread_in_%_of_r²SCAN's_distance": 0.7, "against_ZBL": "all stop the atoms farther apart"}}, {"energy_eV": 300, "distance_Å": {"r²SCAN": 0.635, "LDA": 0.633, "PBE0": 0.635, "ωB97M-V": 0.636, "Hartree–Fock": 0.638, "MP2": 0.635, "CCSD(T)": 0.636, "ZBL": 0.612, "Kr–C": 0.643, "Molière": 0.691}, "formulas'_errors_in_%_of_r²SCAN's_distance": {"ZBL": -3.7, "Kr–C": 1.2, "Molière": 8.7}, "of_the_methods_but_Hartree–Fock": {"spread_in_%_of_r²SCAN's_distance": 0.4, "against_ZBL": "all stop the atoms farther apart"}}, {"energy_eV": 1000, "distance_Å": {"r²SCAN": 0.42, "LDA": 0.4188, "PBE0": 0.4199, "ωB97M-V": 0.4201, "Hartree–Fock": 0.4211, "MP2": 0.4201, "CCSD(T)": 0.4202, "ZBL": 0.3977, "Kr–C": 0.4157, "Molière": 0.4262}, "formulas'_errors_in_%_of_r²SCAN's_distance": {"ZBL": -5.3, "Kr–C": -1.0, "Molière": 1.5}, "of_the_methods_but_Hartree–Fock": {"spread_in_%_of_r²SCAN's_distance": 0.3, "against_ZBL": "all stop the atoms farther apart"}}, {"energy_eV": 3000, "distance_Å": {"r²SCAN": 0.2545, "LDA": 0.2541, "PBE0": 0.2545, "ωB97M-V": 0.2546, "Hartree–Fock": 0.2548, "MP2": 0.2545, "CCSD(T)": 0.2546, "ZBL": 0.2496, "Kr–C": 0.2571, "Molière": 0.2541}, "formulas'_errors_in_%_of_r²SCAN's_distance": {"ZBL": -1.9, "Kr–C": 1.0, "Molière": -0.2}, "of_the_methods_but_Hartree–Fock": {"spread_in_%_of_r²SCAN's_distance": 0.2, "against_ZBL": "all stop the atoms farther apart"}}]}, "momentum_transfer_cross_section": {"about": "The classical scattering integral of 1 − cos θ over the impact area, at that energy in the centre-of-mass frame, by our own quadrature. A calculated curve counts only where it's positive, so the pair's attraction is left out. The nuclear stopping is the energy that the moving atom loses to one at rest, integrated over the impact area, and so is that area times half its loss in a head-on collision. It's for the elements' mean masses, and leaves out electronic stopping.", "values": [{"energy_eV": 100, "area_Å²": {"r²SCAN": 3.28, "LDA": 3.24, "PBE0": 3.28, "ωB97M-V": 3.29, "Hartree–Fock": 3.32, "MP2": 3.28, "CCSD(T)": 3.28, "ZBL": 2.84, "Kr–C": 3.15, "Molière": 3.72}, "formulas'_errors_in_%_of_r²SCAN's_area": {"ZBL": -13.5, "Kr–C": -4.1, "Molière": 13.4}, "nuclear_stopping": {"Al on Ar": {"energy_in_the_laboratory_eV": 168, "eV_Å²": {"r²SCAN": 265.0, "ZBL": 229.0}}, "Ar on Al": {"energy_in_the_laboratory_eV": 248, "eV_Å²": {"r²SCAN": 392.0, "ZBL": 339.0}}}}, {"energy_eV": 300, "area_Å²": {"r²SCAN": 1.67, "LDA": 1.65, "PBE0": 1.67, "ωB97M-V": 1.67, "Hartree–Fock": 1.69, "MP2": 1.67, "CCSD(T)": 1.67, "ZBL": 1.51, "Kr–C": 1.67, "Molière": 1.96}, "formulas'_errors_in_%_of_r²SCAN's_area": {"ZBL": -9.9, "Kr–C": -0.3, "Molière": 17.4}, "nuclear_stopping": {"Al on Ar": {"energy_in_the_laboratory_eV": 503, "eV_Å²": {"r²SCAN": 404.0, "ZBL": 364.0}}, "Ar on Al": {"energy_in_the_laboratory_eV": 744, "eV_Å²": {"r²SCAN": 599.0, "ZBL": 540.0}}}}, {"energy_eV": 1000, "area_Å²": {"r²SCAN": 0.736, "LDA": 0.732, "PBE0": 0.736, "ωB97M-V": 0.737, "Hartree–Fock": 0.74, "MP2": 0.736, "CCSD(T)": 0.737, "ZBL": 0.672, "Kr–C": 0.74, "Molière": 0.815}, "formulas'_errors_in_%_of_r²SCAN's_area": {"ZBL": -8.7, "Kr–C": 0.5, "Molière": 10.7}, "nuclear_stopping": {"Al on Ar": {"energy_in_the_laboratory_eV": 1675, "eV_Å²": {"r²SCAN": 594.0, "ZBL": 542.0}}, "Ar on Al": {"energy_in_the_laboratory_eV": 2481, "eV_Å²": {"r²SCAN": 879.0, "ZBL": 803.0}}}}, {"energy_eV": 3000, "area_Å²": {"r²SCAN": 0.305, "LDA": 0.304, "PBE0": 0.305, "ωB97M-V": 0.305, "Hartree–Fock": 0.306, "MP2": 0.305, "CCSD(T)": 0.305, "ZBL": 0.285, "Kr–C": 0.307, "Molière": 0.312}, "formulas'_errors_in_%_of_r²SCAN's_area": {"ZBL": -6.6, "Kr–C": 0.7, "Molière": 2.2}, "nuclear_stopping": {"Al on Ar": {"energy_in_the_laboratory_eV": 5026, "eV_Å²": {"r²SCAN": 738.0, "ZBL": 689.0}}, "Ar on Al": {"energy_in_the_laboratory_eV": 7442, "eV_Å²": {"r²SCAN": 1090.0, "ZBL": 1020.0}}}}]}, "electronic_states": {"about": "In r²SCAN. The screening is the energy as a share of the bare nuclei's repulsion. The spin is the excess of electrons with one spin over those with the other, or 2S. Where S² is well over S(S + 1), the determinant mixes several spin states, and its spin needn't be the true ground state's. Other methods' spins are given where their lowest configuration's differs. A dipole is positive if the second atom's end is. The next configuration's energy is over the lowest's, and is given only where one that was run lies within 1 eV. It has to differ in its numbers of σ, π, δ or φ electrons, or of doubly filled orbitals.", "values": [{"distance_Å": 0.125, "screening": 0.434, "electrons": "15 σ, 12 π, 4 δ", "spin": 1, "S²": 0.75, "highest_filled_level_eV": -2.97, "dipole_D": -1.66, "starts_tried": 5}, {"distance_Å": 0.15, "screening": 0.381, "electrons": "15 σ, 12 π, 4 δ", "spin": 1, "S²": 0.75, "highest_filled_level_eV": -2.76, "dipole_D": -2.31, "starts_tried": 6}, {"distance_Å": 0.2, "screening": 0.294, "electrons": "15 σ, 12 π, 4 δ", "spin": 1, "S²": 0.75, "highest_filled_level_eV": -2.26, "dipole_D": -1.47, "starts_tried": 6}, {"distance_Å": 0.25, "screening": 0.231, "electrons": "15 σ, 12 π, 4 δ", "spin": 1, "S²": 0.75, "highest_filled_level_eV": -5.97, "dipole_D": 2.51, "starts_tried": 6}, {"distance_Å": 0.3, "screening": 0.188, "electrons": "15 σ, 12 π, 4 δ", "spin": 1, "S²": 0.75, "highest_filled_level_eV": -6.56, "dipole_D": 0.99, "starts_tried": 8}, {"distance_Å": 0.35, "screening": 0.158, "electrons": "15 σ, 12 π, 4 δ", "spin": 1, "S²": 0.75, "highest_filled_level_eV": -6.05, "dipole_D": -1.22, "next_configuration_eV": 0.43, "starts_tried": 9}, {"distance_Å": 0.4, "screening": 0.135, "electrons": "16 σ, 12 π, 3 δ", "spin": 1, "S²": 0.77, "highest_filled_level_eV": -4.62, "dipole_D": -0.92, "spin_in_other_methods": {"Hartree–Fock": 3}, "starts_tried": 14}, {"distance_Å": 0.45, "screening": 0.11, "electrons": "17 σ, 12 π, 2 δ", "spin": 3, "S²": 3.76, "highest_filled_level_eV": -5.64, "dipole_D": -0.52, "starts_tried": 17}, {"distance_Å": 0.5, "screening": 0.0907, "electrons": "17 σ, 12 π, 2 δ", "spin": 3, "S²": 3.76, "highest_filled_level_eV": -4.7, "dipole_D": -0.74, "next_configuration_eV": 0.77, "starts_tried": 16}, {"distance_Å": 0.6, "screening": 0.0634, "electrons": "18 σ, 12 π, 1 δ", "spin": 1, "S²": 0.75, "highest_filled_level_eV": -4.81, "dipole_D": 1.89, "next_configuration_eV": 0.51, "starts_tried": 18}, {"distance_Å": 0.7, "screening": 0.0467, "electrons": "18 σ, 12 π, 1 δ", "spin": 1, "S²": 0.75, "highest_filled_level_eV": -3.93, "dipole_D": 2.51, "starts_tried": 17}, {"distance_Å": 0.8, "screening": 0.036, "electrons": "18 σ, 12 π, 1 δ", "spin": 1, "S²": 0.75, "highest_filled_level_eV": -2.74, "dipole_D": 2.89, "next_configuration_eV": 0.92, "starts_tried": 13}, {"distance_Å": 0.9, "screening": 0.0285, "electrons": "18 σ, 13 π", "spin": 1, "S²": 0.83, "highest_filled_level_eV": -2.64, "dipole_D": 5.14, "next_configuration_eV": 0.06, "starts_tried": 14}, {"distance_Å": 1.0, "screening": 0.0224, "electrons": "18 σ, 13 π", "spin": 1, "S²": 0.79, "highest_filled_level_eV": -2.46, "dipole_D": 5.26, "next_configuration_eV": 0.89, "starts_tried": 12}, {"distance_Å": 1.1, "screening": 0.017, "electrons": "18 σ, 13 π", "spin": 1, "S²": 0.78, "highest_filled_level_eV": -2.36, "dipole_D": 5.35, "starts_tried": 11}, {"distance_Å": 1.2, "screening": 0.0126, "electrons": "18 σ, 13 π", "spin": 1, "S²": 0.77, "highest_filled_level_eV": -2.35, "dipole_D": 5.41, "starts_tried": 11}, {"distance_Å": 1.3, "screening": 0.00922, "electrons": "18 σ, 13 π", "spin": 1, "S²": 0.77, "highest_filled_level_eV": -2.4, "dipole_D": 5.42, "starts_tried": 10}, {"distance_Å": 1.4, "screening": 0.0067, "electrons": "18 σ, 13 π", "spin": 1, "S²": 0.77, "highest_filled_level_eV": -2.47, "dipole_D": 5.38, "starts_tried": 9}, {"distance_Å": 1.5, "screening": 0.00488, "electrons": "18 σ, 13 π", "spin": 1, "S²": 0.77, "highest_filled_level_eV": -2.55, "dipole_D": 5.3, "starts_tried": 9}, {"distance_Å": 1.6, "screening": 0.00357, "electrons": "18 σ, 13 π", "spin": 1, "S²": 0.77, "highest_filled_level_eV": -2.62, "dipole_D": 5.14, "starts_tried": 9}, {"distance_Å": 1.8, "screening": 0.00197, "electrons": "18 σ, 13 π", "spin": 1, "S²": 0.77, "highest_filled_level_eV": -2.74, "dipole_D": 4.63, "starts_tried": 9}, {"distance_Å": 2.0, "screening": 0.00113, "electrons": "18 σ, 13 π", "spin": 1, "S²": 0.77, "highest_filled_level_eV": -2.84, "dipole_D": 3.93, "starts_tried": 8}, {"distance_Å": 2.2, "screening": 0.000668, "electrons": "18 σ, 13 π", "spin": 1, "S²": 0.77, "highest_filled_level_eV": -2.92, "dipole_D": 3.16, "starts_tried": 8}, {"distance_Å": 2.4, "screening": 0.000398, "electrons": "18 σ, 13 π", "spin": 1, "S²": 0.77, "highest_filled_level_eV": -3.0, "dipole_D": 2.43, "starts_tried": 7}, {"distance_Å": 2.6, "screening": 0.000233, "electrons": "18 σ, 13 π", "spin": 1, "S²": 0.76, "highest_filled_level_eV": -3.08, "dipole_D": 1.79, "next_configuration_eV": 0.95, "starts_tried": 7}, {"distance_Å": 2.8, "screening": 0.000127, "electrons": "18 σ, 13 π", "spin": 1, "S²": 0.76, "highest_filled_level_eV": -3.14, "dipole_D": 1.27, "next_configuration_eV": 0.67, "starts_tried": 7}, {"distance_Å": 3.0, "screening": 6.08e-05, "electrons": "18 σ, 13 π", "spin": 1, "S²": 0.76, "highest_filled_level_eV": -3.2, "dipole_D": 0.88, "next_configuration_eV": 0.46, "starts_tried": 7}, {"distance_Å": 3.25, "screening": 1.47e-05, "electrons": "18 σ, 13 π", "spin": 1, "S²": 0.76, "highest_filled_level_eV": -3.25, "dipole_D": 0.55, "next_configuration_eV": 0.28, "starts_tried": 6}]}, "convergence_with_the_basis": [{"distance_Å": 0.25, "r²SCAN_eV": {"double_zeta": 3143.1, "triple_zeta": 3116.3, "quadruple_zeta": 3114.8}, "triple_over_quadruple_in_%": 0.1}, {"distance_Å": 0.6, "r²SCAN_eV": {"double_zeta": 359.4, "triple_zeta": 356.1, "quadruple_zeta": 355.9}, "triple_over_quadruple_in_%": 0.0}, {"distance_Å": 1.2, "r²SCAN_eV": {"double_zeta": 35.83, "triple_zeta": 35.45, "quadruple_zeta": 35.42}, "triple_over_quadruple_in_%": 0.1}, {"distance_Å": 1.8, "r²SCAN_eV": {"double_zeta": 3.856, "triple_zeta": 3.687, "quadruple_zeta": 3.671}, "triple_over_quadruple_in_%": 0.4}], "against_VASP": {"about": "How close VASP's PAW files can come. These are other runs than those above: r²SCAN without spin and with Fermi smearing of 0.3 eV, for the pair and its atoms, so that both codes treat spin and occupations alike. The values are free energies. VASP had its PBE-made files, a cubic box of 11 Å and the stated cutoff. Its error is against PySCF with all electrons, and includes those of its frozen cores, its overlapping spheres, its cutoff and its box, and that of PySCF's basis. The box's reached 3.5% in tests with Cs, at 3 eV. VASP's error is given as a percentage only where the all-electron repulsion is over 3 eV. A null is a run that didn't converge or finish, as VASP's may not where its spheres overlap far.", "values": [{"distance_Å": 0.7, "all_electrons_eV": 224.9, "VASP_eV": {"Al and Ar at 400 eV": 181.3, "Al_sv_GW and Ar_GW at 900 eV": null}, "error_in_%": {"Al and Ar at 400 eV": -19.4}}, {"distance_Å": 0.8, "all_electrons_eV": 151.6, "VASP_eV": {"Al and Ar at 400 eV": 140.4, "Al_sv_GW and Ar_GW at 900 eV": null}, "error_in_%": {"Al and Ar at 400 eV": -7.4}}, {"distance_Å": 0.9, "all_electrons_eV": 106.6, "VASP_eV": {"Al and Ar at 400 eV": 109.2, "Al_sv_GW and Ar_GW at 900 eV": 100.8}, "error_in_%": {"Al and Ar at 400 eV": 2.4, "Al_sv_GW and Ar_GW at 900 eV": -5.5}}, {"distance_Å": 1.0, "all_electrons_eV": 75.37, "VASP_eV": {"Al and Ar at 400 eV": 77.16, "Al_sv_GW and Ar_GW at 900 eV": 75.05}, "error_in_%": {"Al and Ar at 400 eV": 2.4, "Al_sv_GW and Ar_GW at 900 eV": -0.4}}, {"distance_Å": 1.1, "all_electrons_eV": 52.18, "VASP_eV": {"Al and Ar at 400 eV": 52.29, "Al_sv_GW and Ar_GW at 900 eV": 52.73}, "error_in_%": {"Al and Ar at 400 eV": 0.2, "Al_sv_GW and Ar_GW at 900 eV": 1.1}}, {"distance_Å": 1.2, "all_electrons_eV": 35.45, "VASP_eV": {"Al and Ar at 400 eV": 35.22, "Al_sv_GW and Ar_GW at 900 eV": 36.19}, "error_in_%": {"Al and Ar at 400 eV": -0.6, "Al_sv_GW and Ar_GW at 900 eV": 2.1}}, {"distance_Å": 1.3, "all_electrons_eV": 23.9, "VASP_eV": {"Al and Ar at 400 eV": 23.77, "Al_sv_GW and Ar_GW at 900 eV": 24.54}, "error_in_%": {"Al and Ar at 400 eV": -0.6, "Al_sv_GW and Ar_GW at 900 eV": 2.7}}, {"distance_Å": 1.4, "all_electrons_eV": 16.14, "VASP_eV": {"Al and Ar at 400 eV": 16.1, "Al_sv_GW and Ar_GW at 900 eV": 16.53}, "error_in_%": {"Al and Ar at 400 eV": -0.2, "Al_sv_GW and Ar_GW at 900 eV": 2.5}}, {"distance_Å": 1.5, "all_electrons_eV": 10.97, "VASP_eV": {"Al and Ar at 400 eV": 10.97, "Al_sv_GW and Ar_GW at 900 eV": 11.15}, "error_in_%": {"Al and Ar at 400 eV": 0.0, "Al_sv_GW and Ar_GW at 900 eV": 1.6}}, {"distance_Å": 1.6, "all_electrons_eV": 7.545, "VASP_eV": {"Al and Ar at 400 eV": 7.545, "Al_sv_GW and Ar_GW at 900 eV": 7.595}, "error_in_%": {"Al and Ar at 400 eV": 0.0, "Al_sv_GW and Ar_GW at 900 eV": 0.7}}, {"distance_Å": 1.8, "all_electrons_eV": 3.726, "VASP_eV": {"Al and Ar at 400 eV": 3.713, "Al_sv_GW and Ar_GW at 900 eV": 3.714}, "error_in_%": {"Al and Ar at 400 eV": -0.3, "Al_sv_GW and Ar_GW at 900 eV": -0.3}}, {"distance_Å": 2.0, "all_electrons_eV": 1.958, "VASP_eV": {"Al and Ar at 400 eV": 1.947, "Al_sv_GW and Ar_GW at 900 eV": 1.941}}]}, "notes_on_the_results": {"doubts": ["At 0.3 Å a coupled-cluster amplitude is over 0.25, so one determinant describes the pair poorly, and MP2 and CCSD(T) are less sure there."]}, "run_times": ["a free atom's levels in PySCF, in r²SCAN and then Hartree–Fock, to choose its frozen core, 2 runs (1 atoms): 2 to 3 s each on 16 vCPUs (AMD EPYC).", "all-electron runs of a free atom in PySCF: a search of its configurations in r²SCAN, and then LDA, PBE0, ωB97M-V, Hartree–Fock, MP2 and CCSD(T), 2 runs (1 atoms): 14 to 30 s each on 16 vCPUs (AMD EPYC).", "all-electron runs of the pair at each distance in PySCF: a search of its configurations in r²SCAN, and then LDA, PBE0, ωB97M-V, Hartree–Fock, MP2 and CCSD(T) (2 atoms): 2,297 s on 16 vCPUs (AMD EPYC).", "a search of the pair's configurations, in all-electron Hartree–Fock in PySCF (2 atoms): 68 s on 16 vCPUs (AMD EPYC).", "all-electron r²SCAN single points without spin in PySCF, of the pair and its atoms (2 atoms): 26 s on 16 vCPUs (AMD EPYC)."]}